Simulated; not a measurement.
{"formula": "WO3", "space_group": "P2_1/c", "property": "point defect", "of": {"defect": "As on W's site"}, "method": {"name": "r²SCAN supercell at one k-point, searched from several starting structures in PBEsol, relaxed in VASP, given its energies by single points in our DFT code, corrected for its size, and set against HSE06's band edges, with VASP's changes of energy in a larger supercell of 160 atoms", "program": "VASP 6.6.1 for the supercells' structures, with our DFT code for their energies, our DFT code for the band edges and the permittivity, and pydefect 0.10.1 for the correction", "known_error": "Twenty-four acceptors' levels were 0.26 eV from measured ones on average, and mostly too deep; formation energies were 0.5 eV off for Schottky and Frenkel pairs, nearly all in halides, and a like calculation of neutral oxygen vacancies was 0.8 eV off; those tests had no larger supercell, with which 21 acceptors' error fell from 0.22 to 0.16 eV. All those tests but the oxygen vacancies' had VASP's energies for the supercells, and not our DFT code's. The cells weren't relaxed again in our DFT code, which would usually change the energies only slightly. A capture's relaxation and emission peak are more sensitive to that."}, "notes": ["Charges from +3 to −1 were calculated, in a supercell of 64 atoms whose images lie 10.4 Å apart. There, at one mean-value k-point, away from Γ, VASP relaxed 59 defect structures with PBEsol, and then, with r²SCAN, the best at each charge that the defect held. A relaxation stops, often at its first step in the second functional, once it is predicted to gain under 4 meV more in the first or 8 meV in the second, and that gain is counted. One that runs out of steps may have up to 50 meV left. The size correction (after Kumagai and Oba) uses a static permittivity of 10 to 60 by axis.", "O₂ is taken as no richer than at 1000 K and 1 bar, and all else is at 0 K.", "The remaining notes are on the crystal's structure and ground state.", "The gap in r²SCAN is typically 20 to 30% too narrow, by our tests."], "caution": "Some of these results are doubtful; see the notes after them.", "values": {"host_band_gap_eV": 3.09, "stable_charges": null, "transition_levels": [{"charges": "+3/+2", "above_valence_band_eV": null, "below_conduction_band_eV": null}, {"charges": "+2/+1", "above_valence_band_eV": null, "below_conduction_band_eV": null}, {"charges": "+1/-1", "above_valence_band_eV": null, "below_conduction_band_eV": null}], "formation_energy_with_fermi_level_at_valence_band_top_eV": {"+3": null, "+2": 0.11, "+1": null, "0": 2.68, "-1": 3.83}, "formation_energy_with_fermi_level_in_mid_gap_eV": null, "growth_for_these_energies": {"favours_the_defect": "most", "chemical_potentials_from_elements_at_0_K_eV": {"As": -1.51, "W": -5.95}, "in_equilibrium_with": ["O₂ gas at 1000 K and 1 bar", "solid AsO₂ from the Materials Project"]}, "unpaired_electrons": {"+3": null, "+2": 1, "+1": 0, "-1": 0}, "capture_of_a_carrier": {"charge_before": 0, "captures": "electron", "zero_phonon_line_eV": 1.93, "relaxation_energy_eV": null, "mean_phonon_energy_meV": null, "huang_rhys_factor": null, "classical_barrier_to_nonradiative_capture_eV": null, "emission_peak_if_radiative_eV": null, "emission_width_at_300_K_eV": null}}, "structure": {"cell": {"a": 5.285, "b": 5.193, "c": 7.742, "beta": 91.37}, "sites": [["W", "4e", 0.2458, 0.2351, 0.2139], ["O", "4e", 0.0395, 0.5372, 0.2827], ["O", "4e", 0.2482, 0.1849, 0.4941], ["O", "4e", 0.4687, 0.5315, 0.7173]], "relaxed_in": "r²SCAN", "starting_structure": "a calculated one from the Materials Project"}, "ground_state": {"method": "r²SCAN", "program": "our DFT code", "energy_above_hull_meV_per_atom": 0, "magnetic_order": "none"}, "notes_on_the_results": {"notes": ["Aligned by the mean electrostatic potential, HSE06's valence-band top lies 0.68 eV below r²SCAN's, and its conduction-band bottom 0.28 eV above r²SCAN's, whose gap is 2.12 eV with the supercell's settings. These values leave out spin–orbit coupling, which narrows the ground state's gap by 0.02 eV. Unless it is said below, a deep level stays put while those edges move, so its depth changes by that edge's shift.", "The formation energies and levels are from single points in our DFT code with r²SCAN, at the same k-point, on the structures that VASP relaxed: the perfect cell's and the defect's at charges of +3, +2, +1, 0 and −1. The elements' energies are our DFT code's too, as the chemical potentials are. The structures, the spins, the orbitals that decide which states count, the changes in the larger supercell and the relaxation that follows a capture are VASP's. So are r²SCAN's own gap and band edges above, and the energy by which the perfect crystal traps a carrier, which therefore compares only roughly with the energies here.", "With r²SCAN, VASP also relaxed the states that are stable or nearly so in a larger supercell, of 160 atoms whose images lie 13.9 Å apart, and corrected them likewise. That changed their energies by −0.03 eV at +2, −0.02 eV at +1, −0.06 eV at 0 and +0.03 eV at −1. The results include those changes, while the structures, the relaxation that follows a capture and the energy of any state that wasn't run there are the first cell's.", "Not every state passed its checks in the larger supercell: at a charge of +3, not every run there finished and came to rest. So that cell gives no settled energy at a charge of +3. Any figure for that charge is only rough, and takes its change from the nearest states that passed, as −0.03 eV at +3. That leaves the list of stable charges and the level (+3/+2) unsettled.", "At a charge of −1, it has 5 O at 1.73 to 1.89 Å, where W had 5 O at 1.75 to 2.00 Å. At a charge of +2, with one unpaired electron and 90% of the atoms' spin on two O, it has 5 O at 1.69 to 1.92 Å, where W had 5 O at 1.75 to 2.00 Å (of which 1 O is now 2.51 Å away), and lies 0.8 Å off the site, and one O atom has moved 1.6 Å off its site, and two O have formed a bond of 1.32 Å. At a charge of +3, it has 5 O at 1.67 to 1.91 Å, where W had 5 O at 1.75 to 2.00 Å (of which 1 O is now 2.51 Å away), and lies 0.6 Å off the site, and one O atom has moved 1.6 Å off its site, and two O have formed a bond of 1.30 Å.", "At a charge of +1 it or the atoms near it can rearrange, but the best such structure that was found seems to miss being stable by 0.30 eV (which isn't settled) where it comes nearest: it has 6 O at 1.72 to 1.98 Å, where W had 5 O at 1.75 to 2.00 Å, and lies 0.5 Å off the site, and one O atom has moved 1.1 Å off its site, and two O have formed a bond of 1.55 Å.", "At a charge of 0 the defect can capture an electron from the conduction-band bottom, which frees 1.93 eV. The energy that the atoms then give to phonons is too sensitive to the small forces that were left on the initial structure, so it isn't given, and nor is what follows from it. Any error in HSE06's gap passes into these energies. This capture is at the level (0/−1), 1.16 eV above the valence-band top and 1.93 eV below the conduction-band bottom. That isn't among the levels above, since the state at a charge of 0 seems to miss being stable by 0.08 eV (which isn't settled) where it comes nearest. In that state, with one unpaired electron and 72% of the atoms' spin on one O, it has 6 O at 1.77 to 1.89 Å, where W had 5 O at 1.75 to 2.00 Å, and lies 0.3 Å off the site.", "The spin isn't settled, since in the first supercell, with two unpaired electrons the charge of +3 lies only about 0.04 eV higher than with none.", "This method gives each carrier all of its band edge's move from r²SCAN to HSE06, or none of it, though a carrier may really take a part. Carriers that several atoms near the defect share, or that spread widely only in the larger supercell, are given none, which may leave the calculated state too low at a charge of +3. So the energy at a charge of +3 turns on that, and isn't settled. That leaves the same results unsettled.", "The closed shell at a charge of +1 came out unstable beside a stable open one, from whose structure it wasn't started. So a lower form or spin of it may have been missed, and its energy and levels aren't settled. That charge may be the lowest in mid-gap, so the energy there isn't settled.", "These numbers aren't settled, and are only for information. The charges that came out stable are +3, +2 and −1. In mid-gap the formation energy came out at 2.29 eV.", "By this method, the last hole at a charge of +3 is bound hardly more deeply, if at all, than one that traps itself in the perfect crystal, which gains 0.39 eV with its self-interaction avoided. So it may belong or pass to the host, and that charge may not be stable. Each charge's spin was chosen at a k-point that splits degenerate levels, and in PBEsol unless another came close there, so a higher one may be the true one. This As has no valence electron left to give once the defect's charge is −1, so at +3 the further holes are on the host's atoms. Only the nearest neighbours are listed, so longer bonds may be left out. In such a compound of W, HSE06's gap may be too wide as well as too narrow, and the levels' depths err with it. The edges' error also passes into the formation energies of charged states, and of those with a shallow or localised carrier.", "At one or more charges, the potentials at the distant atoms, on which the correction for the supercell's size is aligned, disagree among themselves. So that correction is unusually uncertain there, and the values that it's likeliest to spoil aren't given."]}, "run_times": {"this_property": ["Our DFT code, r²SCAN single point, 7 runs: from 5 s (16 atoms, 48 k-points) to 1.7 min (64 atoms, 1 k-point, spin-polarised) on 4 vCPUs, summing to 6.4 min.", "Our DFT code, HSE06 single point with band energies (16 atoms, 48 k-points, bands at 4 k-points): 72 s on 16 vCPUs (Intel Xeon).", "Our DFT code, r²SCAN single point with band energies (16 atoms, 96 k-points, bands at 4 k-points): 7 s on 4 vCPUs (AMD EPYC).", "Our DFT code, r²SCAN DFPT Γ-point phonons, permittivity and Born charges with their ground state (16 atoms, 72 k-points, further k-points of its own for the field's response): 84 s on 16 vCPUs (Intel Xeon).", "pydefect, finite-size charge corrections, 66 runs: 1 to 5 s each on 4 vCPUs (AMD EPYC), summing to 2.6 min.", "Its runs, timed or not, include those on the perfect crystal, and any on an element, but not those behind its hull of competing phases."]}}